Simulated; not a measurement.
{"formula": "MgAl2SnO6", "space_group": "R3", "property": "piezoelectric response", "method": {"name": "r²SCAN, from the Berry phases and stresses of strained cells, the Born charges and the vibrations at Γ, at 0 K", "program": "dft", "known_error": "In our tests of r²SCAN on three crystals like wurtzite, d₃₃ was 2 to 20% from the measured one, and a soft crystal's coefficients, or those whose electrons' and atoms' parts largely cancel, can be much further off."}, "notes": ["The coefficients are the independent ones of one domain, in Voigt's notation, with x along a and y in the plane of a and b. e is for a held strain, and d for a free crystal. Both change sign in the inverted crystal.", "The values leave out spin–orbit coupling.", "The remaining notes are on the crystal's structure and ground state.", "The gap in r²SCAN is typically 20 to 30% too narrow, by our tests."], "caution": "Some of these results are doubtful; see the notes after them.", "values": {"largest_longitudinal_e_C_per_m2": 1.44, "largest_longitudinal_d_pC_per_N": 4.3, "largest_shear_d_pC_per_N": 4.6, "size_of_hydrostatic_d_pC_per_N": 4.1, "largest_longitudinal_g_mV_m_per_N": 37.4, "largest_thickness_coupling_k2_percent": 5.3, "largest_shear_thickness_coupling_k2_percent": 2.4, "largest_clamped_film_e31f_C_per_m2": 0.33, "largest_harvesting_figure_GPa": 1.2, "e_C_per_m2": {"e11": -0.13, "e14": 0.07, "e15": 0.42, "e22": 0.1, "e31": 0.37, "e33": 1.44}, "d_pC_per_N": {"d11": -0.6, "d14": 0.9, "d15": 4.2, "d22": 0.8, "d31": -0.1, "d33": 4.3}, "elastic_constants_GPa": {"C11": 399, "C12": 151, "C13": 101, "C33": 342, "C44": 108, "C14": 20.9, "C15": -1.3}}, "structure": {"cell": {"a": 5.011, "c": 13.394}, "sites": [["Mg", "3a", 0, 0, 0], ["Al", "3a", 0, 0, 0.2129], ["Al", "3a", 0, 0, 0.7097], ["Sn", "3a", 0, 0, 0.5016], ["O", "9b", 0.049, 0.3479, 0.7794], ["O", "9b", 0.0532, 0.704, 0.279]], "relaxed_in": "r²SCAN", "starting_structure": "a calculated one from the Alexandria database"}, "ground_state": {"method": "r²SCAN", "program": "dft", "energy_above_hull_meV_per_atom": 69, "magnetic_order": "none"}, "notes_on_the_results": {"notes": ["The longitudinal e is largest in size along c, at +1.44 C/m². Of that, +0.02 comes from the electrons with the atoms held, and +1.42 from the atoms' shifts, to which the vibration at 304 cm⁻¹ (52% Mg and 40% O, by kinetic energy) gives +1.13.", "A plate's most nearly longitudinal thickness vibration has a coupling k² of up to 5.3%, with the plate's normal along c. Along it, the static permittivity with the cell held is 12.2, and the stiffness against stretching is 342 GPa. A shear thickness vibration's k² is up to 2.4%, with the normal along (x, y, z) = (0.80, 0.41, 0.44). Its motion is along (x, y, z) = (−0.43, 0.01, 0.90), with an e of 0.50 C/m² in size and a stiffness at zero field of 114 GPa. The static permittivity along that normal is 10.3.", "In a film that its substrate holds in the plane, the transverse coefficient e₃₁,f, which is the charge on its faces for a stretch in the plane, is up to 0.33 C/m² in size, with the film's normal along (x, y, z) = (0.19, 0.98, 0.00). With that normal, e₃₁,f is −0.33 C/m² for a stretch along (x, y, z) = (0.95, −0.18, 0.26), against −0.04 for one across that. Of the −0.33, −0.09 comes from the electrons with the atoms held, and −0.24 from the atoms' shifts, to which the vibration at 539 cm⁻¹ (52% O and 46% Al, by kinetic energy) gives −0.23. The harvesting figure e₃₁,f²/ε is up to 1.2 GPa, with the normal along (x, y, z) = (0.19, 0.98, 0.00), where the film's relative permittivity is 10.0.", "In size, the largest longitudinal d is 4.3 pC/N, along c. The largest voltage coefficient g of a plate with electrodes on its faces, which is d over the free crystal's permittivity, both along its normal, is 37.4 mV m/N, along c. The largest shear coefficient of any cut is 4.6 pC/N in size, with the field along (x, y, z) = (0.77, 0.60, 0.23), and the shear in a plane that contains the field. The hydrostatic coefficient, which is the polarisation that an equal pressure on all sides gives, is 4.1 pC/N in size. For a field along the polar axis, in whichever sense gives the larger result, the least of the three principal strain coefficients is −0.1 pC/N. That is no further from zero than its error of 0.8 pC/N, so its sign isn't settled."]}, "run_times": {"this_property": ["r²SCAN DFPT Γ-point phonons, permittivity and Born charges with their ground state (10 atoms, 98 k-points, further k-points of its own for the field's response): 27 s on 16 vCPUs (Intel Xeon).", "r²SCAN single point with Berry-phase polarisation, 5 runs (10 atoms, 5×5×5 k-mesh): 13 to 28 s each on 4 vCPUs (Intel Xeon), summing to 2.0 min.", "Together these used 15 vCPU-minutes."]}}